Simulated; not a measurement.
{"formula": "Ca2FeSbO6", "space_group": "P2_1/c", "property": "magnetic ordering temperature, exchange couplings and magnons", "method": {"name": "r²SCAN+U (U = 2.5 eV on Fe) fit to collinear orders' energies, with a classical Monte Carlo", "program": "The DFT code and UppASD 6.0.2", "known_error": "On oxides and fluorides with a U it was mostly too low, and came within a quarter of the measured ordering temperature for 7 of 9 in our first test but only 1 of 11 in a second, where it gave 0.1 to 2 times the measured one, and it was far too high for a ferromagnetic iodide."}, "notes": ["The couplings are from the energies of collinear orders, with the relaxed crystal held. 17 runs were made, in cells of up to 40 atoms. The k-meshes have 18 to 36 points.", "The Curie–Weiss temperature is much rougher than an ordering temperature, and can have the wrong sign where couplings compete.", "A coupling's neighbours are the number of such pairs that an atom of its first site has, on average.", "With the same couplings, quantum spins S would have mean-field and Curie–Weiss temperatures (S + 1)/S times as large as these classical ones.", "With a U the couplings and magnons may still be too strong. Classical spins order too low, which can hide that in the temperature.", "The values leave out spin–orbit coupling.", "The remaining notes are on the crystal's structure and ground state.", "In our tests on oxides, the gap in r²SCAN with a U missed measured ones by 0.5 eV on average, and was about as often too wide as too narrow.", "r²SCAN+U can choose the wrong magnetic order, or give one to a crystal that really has none."], "caution": "Some of these results are doubtful; see the notes after them.", "values": {"neel_temperature_K": 19, "mean_field_temperature_K": 49, "curie_weiss_temperature_K": -133, "model_keeps_the_order": true, "magnon_bandwidth_meV": 9.6, "fastest_magnon_speed_km_per_s": 5.7, "mean_spins_with_what_they_induce_μB": {"Fe": 5.0}, "chief_couplings": [{"pair": "Fe–Fe", "distance_Å": 5.43, "neighbours": 2, "spins": "opposed", "J_meV": -2.23}, {"pair": "Fe–Fe", "distance_Å": 5.48, "neighbours": 8, "spins": "half opposed", "J_meV": -2.89}, {"pair": "Fe–Fe", "distance_Å": 5.56, "neighbours": 2, "spins": "opposed", "J_meV": -3.72}, {"pair": "Fe–Fe", "distance_Å": 7.74, "neighbours": 2, "spins": "parallel", "J_meV": 0.11}, {"pair": "Fe–Fe", "distance_Å": 7.77, "neighbours": 2, "spins": "parallel", "J_meV": 0.26}]}, "measured": ["Measured: Néel temperature 31 K."], "structure": {"cell": {"a": 5.429, "b": 5.559, "c": 9.442, "beta": 124.93}, "sites": [["Ca", "4e", 0.2373, 0.0496, 0.7494], ["Fe", "2a", 0, 0, 0], ["Sb", "2d", 0.5, 0, 0.5], ["O", "4e", 0.1593, 0.2024, 0.4534], ["O", "4e", 0.2522, 0.7082, 0.4518], ["O", "4e", 0.3433, 0.0284, 0.2525]], "relaxed_in": "r²SCAN+U (U = 2.5 eV on Fe)", "starting_structure": "a calculated one from the Materials Project"}, "ground_state": {"method": "r²SCAN+U", "program": "dft", "energy_above_hull_meV_per_atom": 0, "magnetic_order": "antiferromagnetic"}, "notes_on_the_results": {"notes": ["They are fitted to E = −Σ J e·e over pairs of unit vectors, so a positive J favours parallel spins. There are 6 couplings, out to 7.8 Å, which take in those of longer bonds. The fit misses the energies by 0.06 meV per spin, where those energies span 23 meV per spin.", "All of one atom's couplings add up to: Fe +12.6 meV. In such a sum each counts as positive where it favours this order. In the model, parallel spins lie 23 meV per spin above this order, with the structure held.", "In the model this order is stable against every small turn, so no spiral, canting or other order lies lower.", "Couplings that oppose this order cancel 48% of those that favour it. The Monte Carlo's figure is sensitive to errors in that share.", "The magnons are from linear spin-wave theory without anisotropy. The lowest branch's long waves travel at up to 0.61 km/s. Another branch, with little or no gap, reaches 5.7 km/s, by the same theory in our own scripts. The second is taken as the magnons' speed."]}, "run_times": {"this_property": ["r²SCAN+U single point, 16 runs (spin-polarised): from 10 s (20 atoms, 36 k-points) to 20 s (40 atoms, 24 k-points) on 16 vCPUs (AMD EPYC), summing to 3.7 min.", "r²SCAN+U single point (20 atoms, 36 k-points, spin-polarised): 15 s on 4 vCPUs (AMD EPYC).", "UppASD, classical Heisenberg Monte Carlo temperature scan with the model's ground state and spin waves (4 spins and 32 couplings per cell, supercells of some thousands of spins): 24 s on 16 vCPUs (AMD EPYC).", "Together these used 67 vCPU-minutes."]}}